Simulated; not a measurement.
{"formula": "LaZr2Si4", "space_group": "Immm", "property": "Bader charges", "method": {"name": "r²SCAN, with Bader's analysis of the density", "program": "our DFT code", "known_error": "In our tests on over 100 crystals, our DFT code's and VASP's mean charges of an element differed by 0.01 e in the median, and by about 0.3 e at most, in perchlorates, where our DFT code's match a calculation with all the electrons."}, "notes": ["Sites are numbered by element in the order of the structure's list, and are given only where an element's atoms differ by 0.05 e or more.", "A Bader charge is not an oxidation state: in a salt it's usually smaller, and in an alloy it also counts how the atoms share the space.", "Our own script averages the atoms' charges, and gives any maximum of the density on a bond between two like atoms of a non-metal or metalloid to those atoms.", "Electrons between the atoms, as in an electride, count as an atom's unless the density has a maximum there."], "structure": {"cell": {"a": 3.916, "b": 4.055, "c": 16.944}, "sites": [["La", "2a", 0, 0, 0], ["Zr", "4j", 0.5, 0, 0.1857], ["Si", "4i", 0, 0, 0.4281], ["Si", "4j", 0.5, 0, 0.3447]], "relaxed_in": "r²SCAN", "starting_structure": "a calculated one from the Alexandria database"}, "values": {"mean_charges_e": {"La": 1.3, "Zr": 1.4, "Si": -1.02}, "charges_of_unlike_sites_e": {"Si1": -0.94, "Si2": -1.11}, "mean_basin_volumes_Å3": {"La": 20.4, "Zr": 15.9, "Si": 20.6}}, "ground_state": {"method": "r²SCAN", "program": "our DFT code", "energy_above_hull_meV_per_atom": 98, "magnetic_order": "none"}, "run_times": {"this_property": ["Our DFT code, r²SCAN single point with Bader charges (7 atoms, 675 k-points): 26 s on 4 vCPUs (Intel Xeon)."]}}